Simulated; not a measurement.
{"formula": "BaB2S4", "space_group": "P2_1/c", "property": "orbital make-up of the electronic states", "method": {"name": "r²SCAN, with Löwdin's projections of the states", "program": "our DFT code", "known_error": "In our tests on 61 crystals, our DFT code and VASP agreed within 0.05 eV on a centre and 1 point on a share nine times in ten, but another choice of orbitals often changes a share by 10 to 60% of itself, and typically moves a centre by 0.1 eV, or by 0.3 for an early metal's d and 0.7 for a metal's p."}, "notes": ["Our DFT code projects the states on free atoms' orbitals, made orthogonal by Löwdin's method, and our own script averages over energy, so counts and shares are approximate.", "A shell's centre is the mean energy of the middle 80% of its filled states, over all its element's atoms, and its marks are the means around their 10% and 90% points. Its count includes its share of the bonds, so a formally empty shell has one too.", "Energies are from the valence-band top, and states are counted down to −17 eV. A shell may have gaps between its marks, so its centre is a mean and needn't be a level. Weight in a distant band can pull a mark far out, and the centre too.", "The shares of the highest filled and the lowest empty state are means over any states that are degenerate with them. Those within 0.3 eV can differ, since a flatter band nearby can outweigh that state.", "The rest of the states lies in shells that aren't named, such as most elements' outer s, or in no orbital, as between the atoms. Most metals' empty p shells aren't projected on, so their neighbours' counts and shares take in part of that weight.", "The empty d shell of Ba is projected on for the shares, and not for the counts.", "The d shell of Ba is wide enough to take in part of the neighbours' states, so its weight in the filled states can be too high.", "These states are calculated without spin–orbit coupling, which would split Ba 5p.", "The remaining notes are on the crystal's structure and ground state.", "The gap in r²SCAN is typically 20 to 30% too narrow, by our tests."], "caution": "The crystal's structure or ground state is in some doubt; see the notes after the results.", "structure": {"cell": {"a": 6.811, "b": 14.491, "c": 6.16, "beta": 110.57}, "sites": [["Ba", "4e", 0.1889, 0.1027, 0.316], ["B", "4e", 0.2748, 0.7296, 0.8087], ["B", "4e", 0.4625, 0.5848, 0.5594], ["S", "4e", 0.0987, 0.7354, 0.9959], ["S", "4e", 0.2813, 0.0093, 0.8503], ["S", "4e", 0.3611, 0.603, 0.8096], ["S", "4e", 0.4782, 0.1951, 0.0686]], "relaxed_in": "r²SCAN", "starting_structure": "a guess, made by putting other elements into another crystal's structure, and relaxing or resizing it with learned potentials"}, "values": {"filled_shells": {"Ba 5p": {"electrons_per_atom": 6.0, "centre_eV": -12.34, "lower_mark_eV": -13.1, "upper_mark_eV": -11.9}, "B 2p": {"electrons_per_atom": 2.3, "centre_eV": null, "lower_mark_eV": null, "upper_mark_eV": -2.3}, "S 3p": {"electrons_per_atom": 4.6, "centre_eV": -2.71, "lower_mark_eV": -6.4, "upper_mark_eV": -0.6}}, "shares_within_0.3_eV_of_the_valence_band_top_percent": {"S 3p": 93, "Ba 5d": 4, "B 2p": 1, "the rest": 2}, "shares_within_0.3_eV_of_the_conduction_band_bottom_percent": {"Ba 5d": 35, "B 2p": 15, "S 3p": 15, "the rest": 35}, "shares_of_the_highest_filled_state_percent": {"S 3p": 94, "Ba 5d": 3, "B 2p": 1, "the rest": 2}, "shares_of_the_lowest_empty_state_percent": {"Ba 5d": 36, "S 3p": 16, "B 2p": 9, "the rest": 39}}, "ground_state": {"method": "r²SCAN", "program": "our DFT code", "energy_above_hull_meV_per_atom": 12, "magnetic_order": "none"}, "notes_on_the_results": {"notes": ["Part of B 2p lies far down, among the s bands, which pull its lower mark down to −13.4 eV, and can pull its centre too, which comes out at −6.62 eV, so neither is given as a value.", "The highest energy at which Ba 5p holds most of the states is −11.69 eV, and the next band begins 3.50 eV above that.", "The remaining notes are on the crystal's structure and ground state.", "The crystal lies 12 meV per atom above another structure of this formula, a measured one (COD 1510637) in space group Cc."]}, "run_times": {"this_property": ["Our DFT code, r²SCAN single point with density of states, 2 runs (28 atoms, 60 k-points, 360-point k-mesh for the density of states): 41 to 76 s each on 16 vCPUs (AMD EPYC).", "Of these, the runs added for the analysis of the shells (methods run: r²SCAN) used 11 vCPU-minutes.", "Of these, the runs added for the analysis of the band edges (methods run: r²SCAN) used 20 vCPU-minutes.", "A calculation may also rest on runs that weren't added for it."]}}